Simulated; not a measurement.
{"film": "amorphous In–Ga–Zn oxide (In:Ga:Zn = 2:1:2)", "defect": "one or two trapped holes", "series": "Trapped holes in amorphous In–Ga–Zn oxide (In:Ga:Zn = 2:1:2), from site to site", "method": "Plane-wave PAW DFT in our DFT code, at the one k-point (¼, ¼, ¼) and at the film's own fixed lattice. r²SCAN found the structures, with the middle of a smooth cutoff at 330 eV in the searches and then at 540 eV. HSE06, DD-PBE0 and HISS are single points at those structures, at 510 eV. DD-PBE0 has 1/ε∞ = 0.265 of exact exchange, by the film's calculated ε∞, and HISS is a double range-separated hybrid. An even number of electrons was relaxed without spin, and then tested for a lower magnetic state in r²SCAN, but not in the hybrids. \"HSE06, relaxed\" is no single point, but has each structure converged again in HSE06. At each charge DFT relaxed starting structures about the site. Where a first round of those gave a form of the wanted sort, with an even number of electrons, a learned potential proposed more. The lowest form of that sort was taken, which needn't be the lowest in the cell. Where hops were searched, it then settled, step by step, into any lower minimum that it reaches with its charge kept, either over less than 0.2 eV or, if that minimum is no hop away, by a way no higher than its lowest hop. The film wasn't annealed about it. No atom comes or goes, and charge 0 is the perfect film. At +2 two O are bonded, as a peroxide. The first starts lay within about 3.5 Å of the chosen O, and were followed wherever they relaxed to. At +1 one hole is trapped, within 4.2 Å of the chosen O, and may lie on other atoms. A single hole counts as trapped if two atoms have at least 0.45 of its spin in r²SCAN, by Hirshfeld's moments. r²SCAN tends to spread a hole, and to distort the film too little about it. It may find none where a hybrid would, and the hybrids' single points may bind one too weakly. That, or a missed form, would make the correlation energy U too low. So a hole was also relaxed in HSE06 directly, with the metals pushed back from one O near the defect, and the spin set there. It began from r²SCAN's lowest minimum, or from the form with no hole, and r²SCAN's starts may include its result. In \"HSE06, relaxed\", levels and comparisons between sites take the lower of the two forms, unless that hole went over 4.2 Å away. Where it's over 0.1 eV the lower, those comparisons leave out the other methods' values that involve this charge, as a film's means always do. They leave out those values in every method where HSE06's hole didn't stay at the defect, and r²SCAN's lies over 0.2 eV above one that spread or went elsewhere. A formation energy has the Fermi level at the same method's conduction edge and has Kumagai and Oba's correction for a charge's images. A level (q/q′) is the Fermi level at which those charges' lowest forms tie. Unless they say otherwise, levels are counted from the same method's conduction edge in the perfect cell, with its atoms at rest, so a positive one is in the band. The valence edge is that cell's highest filled level, and a level under it means that the holes would rather be in the band. Two charges' forms may lie at different places, and what is calculated from both then includes the energy of that move. The edges are from a 2×2×2 mesh through Γ. Electrons that spread over more than a quarter of the atoms are the band's, and give no value. Atoms' charges and spins, lengths and harmonic wavenumbers are r²SCAN's, the last with all but the defect's own atoms held. A free energy adds the ideal gases, those atoms' modes and an O₂'s spin states, less the chosen O's three modes for each O of the film that those atoms include or replace, and no other change in the film's vibrations or edges. To see whether the glass itself had relaxed, each of r²SCAN's forms was undone and relaxed, which can miss a gain. A form one hop away wasn't, and may include one. It's the end of a hop that was recorded, and others may end lower. In, Ga and Zn count as bonded to O, F or N within 2.65, 2.35 and 2.5 Å, and to Cl within 0.35 more. Two anions are bonded within 2.1 Å, or 2.3 with Cl. A metal's count of O leaves out an added O₂. Its bond to O is broken or made if it passes that length by 0.15 Å on both sides. Coordinates are in Å from the middle of the defect's anions, or from the O that has most of a lone hole, as are a form's distances to the chosen site and to other forms. The film's change leaves out any atom that is added or taken out, with its bonds.", "film's_making": "The film is modelled by 7 cubic, periodic and stoichiometric cells of 161 atoms, with no surface and no hydrogen of their own. A learned potential cooled each from a melt, at 10 K/ps from 1,900 to 700 K, at no pressure. 1 more of this film's cells was dropped for beginning to crystallise. r²SCAN relaxed the cells to zero pressure, though a cube keeps a shear stress of about 1 GPa, and aged them: it put a vacancy (neutral, and +2) or a proton at each O, or a hydride beside each metal atom, relaxed, undid that and relaxed again, and kept any form that was over 0.04 eV lower with no O–O or metal–metal bond. A wider search can still find lower ones. A sputtered or ALD film isn't made so, and its structure may differ.", "known_errors": "At 30 sites of ten such defects in three compositions, r²SCAN's search was repeated with up to twice the starts and other random shakes. Of their 55 forms, 51 kept their energy within 0.05 eV. The other four differed by 0.3 to 0.5 eV (20 to 35% of r²SCAN's mean gap), two each way, so a search can miss a lower form. In cells four times as large, relaxed again in r²SCAN at the lower cutoff and with no new search, 55 formation energies moved by 0.13 eV, and 39 levels by 0.12 (root mean squares; both about 9% of that gap). Those of charged added O, of two holes and of two trapped electrons moved by up to 0.5. One lone hole spread further there. At the same structures, 16 r²SCAN levels differed in VASP by 0.04 eV, and 47 formation energies by 0.08 (root mean squares; 3 and 6% of that gap). From each method's conduction edge, 27 two-electron levels of added O, and of N, F or Cl in an O's place, lay on average 0.60 eV higher in r²SCAN than in the RPA with G₀W₀'s edge, and 0.42 higher in HSE06 (20 and 14% of G₀W₀'s gap). DD-PBE0's and HISS's differed from the RPA's by 2 and 4% of it (root mean squares).", "lab_check": "No energy or level of this defect in an amorphous film was compared with a measurement, so those and their trends with composition are unchecked. We found no sound measured energy of a peroxide of In, Ga or Zn. In crystals, the enthalpies of making Li₂O₂, SrO₂ and BaO₂ from their metals' oxides and O₂ were compared with measured ones, at 298 K and with r²SCAN's harmonic modes. HSE06's were too high by 0.29 eV for each added O (a root mean square; 49% of their size), which misses our bar of 0.2 eV, DD-PBE0's by 49%, HISS's by 41% and r²SCAN's by 27%. HSE06's changes between metals were off by 17% of the measured changes, within our bar of 50%. In crystalline β-Ga₂O₃ a spin resonance is put down to a hole that traps itself on one O, though that is disputed. r²SCAN's search found none there, which is a miss. HSE06's direct relaxation was added after that, and so doesn't count, but traps one, with its level 0.14 eV (3% of the gap) over the valence edge. HSE06's gap of amorphous InGaZnO₄ is 21% under measured ones, and DD-PBE0's and HISS's are 8 to 9% over.", "cell": {"atoms": "In28 Ga14 Zn28 O91", "side_Å": 12.71, "film's_density_g/cm³": 6.03}, "site": "cell 2, site 80, an O that was chosen for having the largest share of its cell's highest filled level in r²SCAN", "that_O_in_the_perfect_film": {"its_metals_(and_how_many_O_each_has)": "In at 2.02 Å (4 O), In at 2.08 Å (6 O), Zn at 2.14 Å (5 O)", "Bader_charge_e": -1.25, "electron's_potential_energy_over_the_mean_at_O_eV": 0.94, "atoms_within_3.5_Å_of_it_xyz": "O 0.00 0.00 0.00; In -0.18 0.97 -1.76; In 0.96 -1.85 0.03; Zn -1.80 0.77 0.86; O -2.12 1.56 -0.98; O 2.46 -0.87 1.26; O -2.57 -1.01 1.06; O 1.77 2.37 0.66; O -0.31 -2.79 -1.44; Ga 2.73 0.97 1.26; O -0.98 1.74 2.48; O -0.59 -2.95 1.41; O 2.58 -1.68 -1.54; O 0.10 -0.21 -3.45; O -0.01 3.01 -1.75"}, "cell's_gap_eV": {"r²SCAN": 1.16, "HSE06": 2.25, "DD-PBE0": 3.09, "HISS": 3.15, "HSE06, relaxed": 2.33}, "calculated_static_permittivity_in_the_correction": 13.2, "charges": [{"charge": "+2", "starting_structures": "50, of which 2 shared their charge with a band, or had no bond to hold it", "it_is": "a peroxide ion", "bonds": ["O–O at 1.508 Å"], "its_anions": [{"atom": "O", "its_metals_(and_how_many_O_each_has)": "Ga at 1.90 Å (4 O), Zn at 2.12 Å (5 O)", "Bader_charge_e": -0.73}, {"atom": "O", "its_metals_(and_how_many_O_each_has)": "Zn at 2.06 Å (4 O), Zn at 2.40 Å (4 O), In at 2.43 Å (6 O)", "Bader_charge_e": -0.7}], "from_the_chosen_site_Å": 3.46, "film's_change": {"furthest_move": "O by 1.08 Å", "move_over_0.5_Å": "6 O, 2 Zn and 1 In", "bonds_broken": "2 In–O, 1 Ga–O and 4 Zn–O", "bonds_made": "2 In–O and 2 Zn–O"}, "atoms_within_3.5_Å_xyz": "O 0.60 0.12 0.45; O -0.59 -0.12 -0.45; Ga -0.19 1.55 1.42; Zn 0.30 -1.50 -1.69; Zn 2.45 0.99 -0.12; In -2.39 -0.86 1.01; O -1.49 0.60 2.26; Zn -1.94 1.81 -0.90; O -0.95 2.86 0.39; O 1.51 2.37 -1.30; Zn 0.32 1.60 -2.71; O -1.27 -2.51 1.56; O 0.06 -0.32 -3.22; O 1.24 2.06 2.34; O -0.50 -3.14 -1.15; O -3.34 0.78 -0.15; Zn 2.44 -1.36 2.11", "its_own_atoms'_wavenumbers_cm⁻¹": [823, 492, 382, 334, 236, 184], "formation_energy_eV": {"r²SCAN": 2.51, "HSE06": 2.88, "DD-PBE0": 3.61, "HISS": 3.7, "HSE06, relaxed": 2.92}, "of_which_the_images'_correction_in_r²SCAN_eV": 0.33}, {"charge": "+1", "starting_structures": "11", "atoms_with_at_least_0.1_of_the_hole's_spin": [{"atom": "O", "its_metals_(and_how_many_O_each_has)": "Zn at 2.01 Å (5 O), Zn at 2.05 Å (4 O), Ga at 2.07 Å (5 O), In at 2.17 Å (6 O)", "Bader_charge_e": -1.12, "spin": 0.31}, {"atom": "O", "its_metals_(and_how_many_O_each_has)": "Ga at 1.95 Å (5 O), Zn at 1.96 Å (5 O), Zn at 2.05 Å (5 O), Zn at 2.11 Å (5 O)", "Bader_charge_e": -1.16, "spin": 0.24, "from_the_first_Å": 2.41}], "from_the_chosen_site_Å": 4.04, "film's_change": {"furthest_move": "O by 0.91 Å", "move_over_0.5_Å": "4 O, 2 In and 1 Zn", "bonds_broken": "3 In–O and 3 Zn–O", "bonds_made": "3 In–O and 3 Zn–O"}, "atoms_within_3.5_Å_xyz": "O 0.00 0.00 0.00; Zn 1.42 -1.21 -0.75; Zn -0.99 1.71 -0.56; Ga 0.95 1.06 1.50; In -1.45 -0.94 1.32; O 2.21 -0.31 0.92; O -2.47 0.77 0.22; O -0.23 0.20 2.70; O 0.14 2.63 0.79; O 0.97 -0.38 -2.55; O 0.58 -2.98 -0.64; Zn 1.32 1.60 -2.33; O -2.05 -1.48 -2.06; O -0.39 -2.61 1.94; O -0.42 2.53 -2.19", "formation_energy_eV": {"r²SCAN": 1.21, "HSE06": 1.87, "DD-PBE0": 2.26, "HISS": 2.45, "HSE06, relaxed": 1.77}, "of_which_the_images'_correction_in_r²SCAN_eV": 0.08, "the_hole_as_it_relaxed_in_HSE06_directly,_with_that_method's_lengths_and_spins": {"atoms_with_at_least_0.1_of_the_hole's_spin": [{"atom": "O", "its_metals_(and_how_many_O_each_has)": "Zn at 2.09 Å (5 O), Ga at 2.10 Å (5 O), Zn at 2.12 Å (4 O), In at 2.19 Å (6 O)", "spin": 0.51}, {"atom": "O", "its_metals_(and_how_many_O_each_has)": "Ga at 1.94 Å (5 O), Zn at 1.98 Å (5 O), Zn at 2.09 Å (5 O), Zn at 2.24 Å (5 O)", "spin": 0.34, "from_the_first_Å": 2.26}], "from_the_chosen_site_Å": 4.04, "from_the_other_charges'_forms_Å": {"+2": 1.1}, "film's_change": {"furthest_move": "O by 0.94 Å", "move_over_0.5_Å": "4 O, 2 In and 1 Zn", "bonds_broken": "3 In–O and 3 Zn–O", "bonds_made": "2 In–O and 3 Zn–O"}, "formation_energy_eV": {"HSE06, relaxed": 1.77}}}], "between_the_charges'_forms_in_r²SCAN_Å": {"+2 and +1": 1.1}, "levels_from_the_conduction_edge_eV": {"(+2/0)": {"r²SCAN": -1.26, "HSE06": -1.44, "DD-PBE0": -1.8, "HISS": -1.85, "HSE06, relaxed": -1.46}, "(+2/+1)": {"r²SCAN": -1.3, "HSE06": -1.01, "DD-PBE0": -1.34, "HISS": -1.25, "HSE06, relaxed": -1.16}, "(+1/0)": {"r²SCAN": -1.21, "HSE06": -1.87, "DD-PBE0": -2.26, "HISS": -2.45, "HSE06, relaxed": -1.77}}, "those_levels_over_the_valence_edge_eV": {"(+2/0)": {"r²SCAN": -0.1, "HSE06": 0.81, "DD-PBE0": 1.29, "HISS": 1.3, "HSE06, relaxed": 0.87}, "(+2/+1)": {"r²SCAN": -0.15, "HSE06": 1.24, "DD-PBE0": 1.75, "HISS": 1.89, "HSE06, relaxed": 1.18}, "(+1/0)": {"r²SCAN": -0.06, "HSE06": 0.39, "DD-PBE0": 0.83, "HISS": 0.7, "HSE06, relaxed": 0.57}}, "correlation_energy_U,_the_second_electron's_level_less_the_first's_eV": {"r²SCAN": 0.09, "HSE06": -0.85, "DD-PBE0": -0.92, "HISS": -1.2, "HSE06, relaxed": -0.61}, "notes": ["At charge +2, the film doesn't go back once the defect is undone, but in r²SCAN stays 0.16 eV over where it began.", "At charge +1, the film doesn't go back once the defect is undone, but in r²SCAN stays 0.21 eV over where it began.", "In r²SCAN the level (+2/0) is under the valence edge, so that charge's holes would rather be in the band.", "In r²SCAN the level (+2/+1) is under the valence edge, so that charge's holes would rather be in the band.", "In r²SCAN the level (+1/0) is under the valence edge, so that charge's holes would rather be in the band."], "note_on_the_runs": "A run of rough relaxations has up to four, with the time of all and the steps of the longest.", "run_times": ["rough r²SCAN relaxations of a search, in our DFT code, 32 runs (161 atoms): 141 to 1,224 s each on 4 vCPUs (AMD EPYC, Intel Xeon).", "relaxations with a learned potential, and not DFT (161 atoms): 7 s on one shared H100.", "r²SCAN relaxation and single point, in our DFT code, 4 runs (161 atoms): 363 to 557 s each on 8 vCPUs (AMD EPYC 9755).", "single points in HSE06, DD-PBE0, HISS, with the search for lower states, in our DFT code, 2 runs (161 atoms): 64 to 144 s each on one H100.", "HSE06 relaxation and single point, in our DFT code, 3 runs (161 atoms): 24 to 77 s each on one H100.", "r²SCAN force constants by finite differences, in our DFT code, 2 runs (161 atoms): 437 to 511 s each on 8 vCPUs (AMD EPYC 9755).", "r²SCAN relaxation and single point, in our DFT code (161 atoms): 11 s on one H200.", "rough r²SCAN relaxations of a search, in our DFT code (161 atoms): 52 s on 8 vCPUs (AMD EPYC).", "single points in HSE06, DD-PBE0, HISS, with the search for lower states, in our DFT code (161 atoms): 35 s on one H200.", "HSE06 relaxation and single point, in our DFT code (161 atoms): 22 s on one H200.", "single points in r²SCAN, HSE06, DD-PBE0, HISS, with the search for lower states, in our DFT code (161 atoms): 107 s on one H200.", "single points in HSE06, with the search for lower states, in our DFT code (161 atoms): 33 s on one H200."]}